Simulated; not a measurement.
{"formula": "Yb2TcH6", "space_group": "Fm-3m", "property": "plasma frequency and Fermi velocity", "method": {"name": "r²SCAN", "program": "The DFT code and BoltzTraP2 26.3.1", "known_error": "In our tests on 28 metals, its plasma frequencies missed the measured ones by 13% in the median and were mostly too high, most of all in the magnets Fe and FeSn, at 1.7 and 2.6 times the measured."}, "notes": ["BoltzTraP2 interpolated the bands from 258 irreducible k-points. The sums over the Fermi surface are at 300 K, without spin–orbit coupling, averaged over magnetic domains. The plasma frequency is Drude's, unscreened. All electrons are taken to have one mean free path λ, which isn't calculated. Correlations that make electrons heavier are left out.", "These are the figures of the magnetic order that is given, and can change much with that order.", "The remaining notes are on the crystal's structure and ground state.", "r²SCAN binds trivalent Yb too weakly, by about 0.6 eV for each Yb atom beyond its usual error, and divalent YbCl₂ by 0.4, in our tests against measurement. It also puts Yb's filled 4f levels too high, which narrows the gap of a compound of divalent Yb or closes it.", "r²SCAN can give a metal moments that are too large, or that the real one lacks, and can choose the wrong order."], "caution": "Some of these results are doubtful; see the notes after them.", "values": {"plasma_frequency_eV": 0.25, "rms_fermi_velocity_1e5_m_per_s": 0.11, "resistivity_times_mean_free_path_1e-16_ohm_m2": 102}, "structure": {"cell": {"a": 7.088}, "sites": [["Yb", "8c", 0.25, 0.25, 0.25], ["Tc", "4a", 0, 0, 0], ["H", "24e", 0.2485, 0, 0]], "relaxed_in": "r²SCAN", "starting_structure": "a guess, made by putting other elements into another crystal's structure, and relaxing or resizing it with learned potentials"}, "ground_state": {"method": "r²SCAN", "program": "dft", "energy_above_hull_meV_per_atom": 0, "magnetic_order": "antiferromagnetic"}, "notes_on_the_results": {"notes": ["On their own k-mesh, these sums have 1.85 states per eV and atom at the Fermi level.", "A plasma frequency under 0.2 eV may be mostly the k-mesh's noise."]}, "run_times": {"this_property": ["r²SCAN single point with band energies, 7 runs (36 atoms, 256 k-points, spin-polarised): from 1.7 min (bands at 160 k-points) to 3.3 min (bands at 258 k-points) on 16 vCPUs (Intel Xeon), summing to 16 min.", "BoltzTraP2, band interpolation and Boltzmann transport, 3 runs (36 atoms, 14 bands): from 4 s (40 irreducible k-points) to 7 s (258 irreducible k-points) on 4 vCPUs (AMD EPYC), summing to 17 s.", "Together these used 4.3 vCPU-hours."]}}